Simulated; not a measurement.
{"formula": "CaSe", "space_group": "Fm-3m", "property": "point defect", "of": {"defect": "F on Se's site"}, "method": {"name": "HSE06 supercell at one k-point, with the atoms held where r²SCAN+rVV10 left them after a search in PBEsol, and corrected for its size", "program": "VASP 6.6.1, with our DFT code for the band gap and the permittivities, and pydefect 0.10.1 for the correction"}, "notes": ["Charges from +1 to −1 were calculated, in a supercell of 54 atoms whose images lie 12.5 Å apart. There, at one mean-value k-point, away from Γ, VASP relaxed ten defect structures with PBEsol, and then, with r²SCAN+rVV10, the best at each charge that the defect held. A relaxation stops, often at its first step in the second functional, once it is predicted to gain under 4 meV more in the first or 8 meV in the second, and that gain is counted. One that runs out of steps may have up to 50 meV left. The size correction (after Kumagai and Oba) uses a static permittivity of 10.8.", "Only the nearest neighbours are listed, so longer bonds may be left out.", "The remaining notes are on the crystal's structure and ground state.", "The gap in r²SCAN+rVV10 is typically 20 to 30% too narrow, by our tests."], "caution": "Some of these results are doubtful; see the notes after them.", "structure": {"cell": {"a": 5.908}, "sites": [["Ca", "4a", 0, 0, 0], ["Se", "4b", 0.5, 0.5, 0.5]], "relaxed_in": "r²SCAN+rVV10", "starting_structure": "a measured one from the Crystallography Open Database"}, "values": {"host_band_gap_eV": 2.97, "stable_charges": [1, 0], "transition_levels": [{"charges": "+1/0", "above_valence_band_eV": 2.86, "below_conduction_band_eV": 0.11}]}, "ground_state": {"method": "r²SCAN+rVV10", "program": "our DFT code", "energy_above_hull_meV_per_atom": 0, "magnetic_order": "none"}, "notes_on_the_results": {"notes": ["VASP then ran HSE06 on two of the defect's structures and on the perfect cell, with the atoms held. Those are the states that were stable in r²SCAN or might become so, and the hybrid hasn't tested any other charge. The valence-band top is the perfect cell's highest level, moved by r²SCAN's step from its k-point to the true top, and the gap of 3.0 eV is HSE06's by our DFT code.", "As the Fermi level rises through the gap, the defect's charge goes from +1 to 0. (+1/0) lies 2.86 eV above the valence-band top and 0.11 eV below the conduction-band bottom. No negative state was found to be stable in the gap.", "Counting from the valence-band top, the study from r²SCAN+rVV10's energies, in the same gap, has (+1/0) at 2.71 eV.", "At a charge of +1, it has 3 Ca at 2.42 Å, where Se had 6 Ca at 2.95 Å (of which 3 Ca are now 3.68 Å away), and lies 0.8 Å off the site. At a charge of 0, with one unpaired electron and 66% of the atoms' spin on three Ca and one F, it has 3 Ca at 2.31 Å, where Se had 6 Ca at 2.95 Å (of which 3 Ca are now 3.85 Å away), and lies 1.2 Å off the site.", "At a charge of −1 the extra electrons spread widely from each of the search's usual starting structures that settled in PBEsol, whose conduction band lies too low. So three distorted starting structures were relaxed again at a k-point where that band lies 0.27 eV higher. None gave a settled structure with those electrons localised in the gap. A DX centre isn't ruled out.", "HSE06 often makes so wide a gap too narrow, by a few tenths of an eV or, in the widest, by over 2 eV, so levels may lie further from one edge or both than is given, and one just inside the true gap may be missed."], "on_the_method": {"known_error": "Twenty donors' levels were 0.13 eV from measured ones on average, but the eight deeper than 0.1 eV were 0.3 off and the worst 1.2."}}, "run_times": {"this_property": ["Our DFT code, r²SCAN single point, 2 runs (2 atoms): 4 s (6×6×6 k-mesh) and 4 s (9×9×9 k-mesh) on 4 vCPUs (AMD EPYC).", "Our DFT code, r²SCAN single point with band energies, 2 runs (2 atoms, 6×6×6 k-mesh): 4 s (bands at 46 k-points) and 4 s (bands at 6 k-points) on 4 vCPUs (AMD EPYC).", "Our DFT code, HSE06 single point (2 atoms, 6×6×6 k-mesh): 4 s on 16 vCPUs (AMD EPYC).", "Our DFT code, r²SCAN single point with band energies (2 atoms, 7×7×7 k-mesh, bands at 4 k-points): 4 s on 4 vCPUs (AMD EPYC).", "Our DFT code, r²SCAN DFPT Γ-point phonons, permittivity and Born charges with their ground state (2 atoms, 6×6×6 k-mesh, further k-points of its own for the field's response): 11 s on 4 vCPUs (AMD EPYC).", "pydefect, finite-size charge corrections, 9 runs: 2 to 3 s each on 4 vCPUs (AMD EPYC), summing to 24 s.", "Its runs, timed or not, include those on the perfect crystal, and the semilocal search for the defect's structures."]}}